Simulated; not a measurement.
{"formula": "Al2CS", "space_group": "I-42d", "property": "point defect", "of": {"defect": "S on Al's site"}, "method": {"name": "HSE06 supercell at one k-point, with the atoms held where r²SCAN left them after a search in PBEsol, and corrected for its size", "program": "VASP 6.6.1, with our DFT code for the band gap and the permittivities, and pydefect 0.10.1 for the correction", "known_error": "This sort of defect wasn't checked systematically, but donors' levels deeper than 0.1 eV were 0.3 eV from measured ones on average, and anion vacancies' 0.5 eV."}, "notes": ["Charges from +3 to −1 were calculated, in a supercell of 64 atoms whose images lie 10.0 Å apart. There, at one mean-value k-point, away from Γ, VASP relaxed 20 defect structures with PBEsol, and then, with r²SCAN, the best at each charge that the defect held. A relaxation stops, often at its first step in the second functional, once it is predicted to gain under 4 meV more in the first or 8 meV in the second, and that gain is counted. One that runs out of steps may have up to 50 meV left. The size correction (after Kumagai and Oba) uses a static permittivity of 8.9 to 10.4 by axis.", "Only the nearest neighbours are listed, so longer bonds may be left out.", "The remaining notes are on the crystal's structure and ground state.", "The gap in r²SCAN is typically 20 to 30% too narrow, by our tests."], "caution": "Some of these results are doubtful; see the notes after them.", "structure": {"cell": {"a": 5.015, "c": 9.68}, "sites": [["Al", "8d", 0.1762, 0.25, 0.125], ["C", "4a", 0, 0, 0], ["S", "4b", 0, 0, 0.5]], "relaxed_in": "r²SCAN", "starting_structure": "a calculated one from the Open Quantum Materials Database"}, "values": {"host_band_gap_eV": 2.52, "stable_charges": [2, 1, 0, -1], "transition_levels": [{"charges": "+2/+1", "above_valence_band_eV": 0.22, "below_conduction_band_eV": 2.3}, {"charges": "+1/0", "above_valence_band_eV": 1.0, "below_conduction_band_eV": 1.52}, {"charges": "0/-1", "above_valence_band_eV": 1.77, "below_conduction_band_eV": 0.75}]}, "ground_state": {"method": "r²SCAN", "program": "our DFT code", "energy_above_hull_meV_per_atom": 0, "magnetic_order": "none"}, "notes_on_the_results": {"notes": ["VASP then ran HSE06 on five of the defect's structures and on the perfect cell, with the atoms held. Those are the states that were stable in r²SCAN or might become so, and the hybrid hasn't tested any other charge. The valence-band top is the perfect cell's highest level, moved by r²SCAN's step from its k-point to the true top, and the gap of 2.5 eV is HSE06's by our DFT code.", "As the Fermi level rises through the gap, the defect's charge goes from +2 to +1, then 0, then −1. (+2/+1) lies 0.22 eV above the valence-band top and 2.30 eV below the conduction-band bottom. (+1/0) lies 1.00 eV above the valence-band top and 1.52 eV below the conduction-band bottom. (0/−1) lies 1.77 eV above the valence-band top and 0.75 eV below the conduction-band bottom.", "Counting from the valence-band top, the study from r²SCAN's energies, in the same gap, has (+3/+2) at 0.03 eV; (+2/+1) at 0.38 eV; (+1/0) at 1.14 eV; (0/−1) at 1.92 eV.", "At a charge of +2, with one unpaired electron and 71% of the atoms' spin on three S, it has 2 C at 1.72 Å and 1 S at 2.52 Å, where Al had 2 C at 1.95 Å and 2 S at 2.38 Å (of which 1 S is now 2.64 Å away). At a charge of +1, it has 2 C at 1.73 Å and 1 S at 2.57 Å, where Al had 2 C at 1.95 Å and 2 S at 2.38 Å (of which 1 S is now 3.26 Å away), and lies 0.8 Å off the site. At a charge of 0, with one unpaired electron and 50% of the atoms' spin on one S, it has 2 C at 1.79 Å, where Al had 2 C at 1.95 Å and 2 S at 2.38 Å (of which 2 S are now 2.75 to 3.15 Å away), and lies 0.7 Å off the site. At a charge of −1, it has 2 C at 1.86 Å, where Al had 2 C at 1.95 Å and 2 S at 2.38 Å (of which 2 S are now 2.82 to 3.12 Å away), and lies 0.6 Å off the site.", "That near the valence-band top, and at so high a charge, (+2/+1) may not lie in the gap at all, given the error of the correction for the cell's size.", "HSE06 often makes so wide a gap too narrow, by a few tenths of an eV or, in the widest, by over 2 eV, so levels may lie further from one edge or both than is given, and one just inside the true gap may be missed."]}, "run_times": {"this_property": ["Our DFT code, r²SCAN single point (8 atoms, 75 k-points): 3 s on 4 vCPUs (AMD EPYC 9R45).", "Our DFT code, HSE06 single point with band energies (8 atoms, 75 k-points, bands at 2 k-points): 16 s on 16 vCPUs (Intel Xeon).", "Our DFT code, r²SCAN single point with band energies (8 atoms, 147 k-points, bands at 4 k-points): 3 s on 4 vCPUs (AMD EPYC 9R45).", "Our DFT code, r²SCAN DFPT Γ-point phonons, permittivity and Born charges with their ground state (8 atoms, 128 k-points, further k-points of its own for the field's response): 12 s on 16 vCPUs (Intel Xeon).", "pydefect, finite-size charge corrections, 26 runs: 2 to 3 s each on 4 vCPUs, summing to 66 s.", "Its runs, timed or not, include those on the perfect crystal, and the semilocal search for the defect's structures."]}}